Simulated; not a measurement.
{"formula": "Ni2FeSbO6", "space_group": "R3", "property": "refractive index and optical absorption", "method": {"name": "r²SCAN+U by independent particles, moved to HSE06's gap, without excitons, local fields, phonons or spin–orbit coupling", "program": "dft", "known_error": "We have no test on magnets, and in our tests on 54 other crystals with direct gaps over 1.2 eV, it missed the refractive index measured below the gap by 3% on average."}, "notes": ["In a magnet one shift for all transitions is crude, and those within an ion's own shell, which colour many such crystals, are missing. If p, d or f levels of Sb form a band edge, spin–orbit coupling mixes them, which can brighten a weak or forbidden transition, though not one that parity forbids.", "The onsets share the error of HSE06's gap. In our tests on 44 magnetic insulators of 3d metals, HSE06 missed the measured gap, mostly an edge of absorption, by 0.7 eV on average, and was usually too wide.", "The remaining notes are on the crystal's structure and ground state.", "In our tests on oxides, the gap in r²SCAN with a U missed measured ones by 0.5 eV on average, and was about as often too wide as too narrow.", "r²SCAN+U can choose the wrong magnetic order, or give one to a crystal that really has none."], "structure": {"cell": {"a": 5.121, "c": 13.84}, "sites": [["Ni", "3a", 0, 0, 0], ["Ni", "3a", 0, 0, 0.4944], ["Fe", "3a", 0, 0, 0.2048], ["Sb", "3a", 0, 0, 0.6981], ["O", "9b", 0.0356, 0.3519, 0.7664], ["O", "9b", 0.0374, 0.6773, 0.2686]], "relaxed_in": "r²SCAN+U (U = 2.4 eV on Ni and 2.5 eV on Fe)", "starting_structure": "a calculated one from the Alexandria database"}, "values": {"refractive_index_at_long_wavelengths": 2.12, "electronic_permittivity": 4.51, "refractive_index_at_589_nm": 2.2, "refractive_index_at_589_nm_by_polarisation": {"across c": 2.21, "along c": 2.18}, "birefringence_at_long_wavelengths": 0.027, "birefringence_at_589_nm": 0.03, "abbe_number": 18, "onset_of_direct_absorption_at_1_per_μm_eV": 3.37, "onset_above_band_gap_eV": 0.02, "onset_of_direct_absorption_at_10_per_μm_eV": 3.58, "direct_absorption_at_589_nm_per_μm": 0, "efficiency_of_an_ideal_solar_cell_0.5_μm_thick_by_direct_absorption_percent": 1.8}, "ground_state": {"method": "r²SCAN+U", "program": "dft", "energy_above_hull_meV_per_atom": 21, "magnetic_order": "antiferromagnetic"}, "notes_on_the_results": {"notes": ["Every transition is moved up by 0.97 eV, which makes the least direct gap 3.36 eV, as in HSE06. That is also its band gap, to within 0.02 eV.", "The transition across r²SCAN+U's least direct gap is weak: its Kane energy 2|p|²/m is 0.01 eV, as a mean over polarisations (0.00 across c and 0.04 along c). No transition at that point up to 3.0 eV higher has a mean Kane energy of 1 eV.", "The polarisations' onsets lie close together: their spread, from where one reaches 1 per μm to where all do, is 0.02 eV.", "Up to 10 eV, the mean ε₂, smoothed, has peaks of 1.5 at 3.6 eV and 4.5 at 6.4 eV."]}, "run_times": {"this_property": ["HSE06 single point with band energies (20 atoms, 32 k-points, bands at 4 k-points, spin-polarised): 87 s on 16 vCPUs (AMD EPYC).", "r²SCAN+U single point with independent-particle optics, 2 runs (20 atoms, 242 k-points, spin-polarised): 49 s (1 k-point for the optics, 57 empty bands) and 26 min (81 empty bands) on 16 vCPUs (AMD EPYC).", "Together these used 7.5 vCPU-hours."]}}